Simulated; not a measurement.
{"formula": "AgMgRuF6", "space_group": "P-31c", "property": "a calculation that gave no result", "of": {"calculation": "a calculation of field gradients", "settings": {"element": "Mg", "spin_orbit": false}}, "method": {"name": "a calculation of field gradients, for the crystal as relaxed in r²SCAN", "program": "dft"}, "notes": ["The remaining notes are on the crystal's structure and ground state.", "r²SCAN can choose the wrong magnetic order, or give one to a crystal that really has none."], "caution": "The crystal's structure or ground state is in some doubt; see the notes after the results.", "structure": {"cell": {"a": 5.303, "c": 10.367}, "sites": [["Ag", "2b", 0, 0, 0], ["Mg", "2c", "1/3", "2/3", 0.25], ["Ru", "2d", "2/3", "1/3", 0.25], ["F", "12i", 0.0013, 0.3579, 0.1488]], "relaxed_in": "r²SCAN", "starting_structure": "a calculated one from the Alexandria database"}, "ground_state": {"method": "r²SCAN", "program": "dft", "energy_above_hull_meV_per_atom": 64, "magnetic_order": "ferromagnetic", "kind_of_order_is_decided_in_this_method": false}, "notes_on_the_results": {"notes": ["The electrons settled in another state when they were calculated again.", "The remaining notes are on the crystal's structure and ground state.", "The magnetic order is undecided, since the lowest states are too close to rank with confidence.", "The gap depends on the order: in r²SCAN and on the same k-points, another state, with opposed spins and no net moment, has a gap that is 0.07 eV wider.", "Without a U, the gap in r²SCAN of a compound with moments on an open d shell can be several times too narrow.", "The ground state leaves out spin–orbit coupling, which is strong on Ru, and can change or remove the moments, and with them the order and any gap."]}, "run_times": {"this_calculation": ["r²SCAN single point with electric field gradients (18 atoms, 196 k-points, spin-polarised): 16 s on 16 vCPUs (AMD EPYC)."]}}